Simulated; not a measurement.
{"material": "amorphous SiO₂/largely crystalline HfO₂ with an oxide layer of 50% Lu and 50% P", "family": "dipole layers between amorphous silica and largely crystalline hafnia", "design": {"dopant": "P", "codopant": "Lu", "share": 50}, "added_cations_1e14_per_cm2": {"Lu": 3.63, "P": 3.63}, "method": "Learned potentials made this structure. NEP89 quenched the two films, and PET-MAD relaxed them, and then, with every mass set to 25 u, melted the middle of the stack at 5000 K, held it at 3200 K for 4.5 ps, cooled it to 1400 K in 9 ps and then to 100 K, and relaxed it. r²SCAN at 500 eV (PAW, Γ point, dipole correction) then relaxed it for up to 12 steps, towards 0.12 eV/Å. Atoms tagged 0 stayed where the potentials put them, and those tagged 2 moved as one body. The undoped stacks' and crystalline oxides' values were calculated beforehand in the DFT code, with the same PAW files. A threshold shift is the vacuum step of a blank, which is the same stack with a layer of HfO₂, less this stack's. In trials with P alone, no chain of bonds joined the silica to the hafnia in 3 of 16 cells. The shift of such a cell is that of two separate faces with the oxide between them, and not of a bonded gate stack.", "check_against_measurements": "This method missed its check: for six elements, differences between mean shifts were 0.32 V off, where 0.25 was allowed and predicting no change gives 0.44. That supports a large change's direction, and not its size. The other quantities are unchecked. No measured shift was compared for Lu. No measured shift was compared for P.", "limits": "There is no silicon channel, gate metal or fixed charge, and the layer was put at the interface by hand. The potentials have no explicit long-range electrostatics. PET-MAD's energies favour large dipoles more than r²SCAN's do, so it probably exaggerates differences between layers. The slab's free faces can set its gap. The melt's height is fixed by an assumed volume for each oxide, which the added thickness mostly repeats.", "note": "This is one small glass. Its step scatters from glass to glass by 0.6 to 1.2 V, depending on the layer, so only the mean of many is a prediction. A state's shares are as the DFT code divides it among the atoms, and another division would give other shares.", "zero_of_the_shifts": "The blank only adds HfO₂ to HfO₂, which should shift nothing, yet its vacuum step lies 0.26 ± 0.05 V from that of the stack with no layer, for an unknown cause. So the zero of these shifts is unsure by about that much, and those from the blank were mostly more negative than the measured ones.", "threshold_shift_of_all_cells_V": {"mean": -0.295, "standard_error": 0.094, "cells": 126, "mean_from_the_stack_with_no_layer": -0.034}, "r2SCAN": {"vacuum_step_hafnia_less_silica_eV": -0.015, "slab_gap_eV": 3.928, "highest_filled_state_shares": {"Si": 0.0, "O": 0.94, "Hf": 0.06, "P": 0.0, "Lu": 0.0}, "lowest_empty_state_shares": {"Si": 0.01, "O": 0.45, "Hf": 0.48, "P": 0.0, "Lu": 0.05}, "threshold_shift_V": -1.525, "largest_force_left_eV_per_angstrom": 0.864, "dopants": {"Lu": {"effective_coordination_number": 4.96, "oxygen_bond_angstrom": 2.179, "share_of_its_oxygens_on_Si": 0.16, "share_of_its_oxygens_on_Hf": 0.42}, "P": {"effective_coordination_number": 3.91, "oxygen_bond_angstrom": 1.532, "share_of_its_oxygens_on_Si": 0.06, "share_of_its_oxygens_on_Hf": 0.44}}, "Si_O_Si_bridges": 46, "oxygens_on_one_Si": 4, "O_O_bonds": 0}, "structure_from_the_learned_potentials": {"cell_angstrom": [10.5, 10.5, 30.0], "elements": "Si O Si O O O O Si Si Si O Si Si O O O O O Si O O O Si Si O O Si O O Si Si O Si O O O O O Si O O Si O O O O O Si Si O O O O Si Si O O O O O O Si Si O O O O Si O Si O O O Hf Hf O Hf Hf O Hf Hf O O O O O O O O O Hf Hf Hf O O O O O O O Hf Hf Hf Hf O O O O Hf O O O Hf O O Hf O O O O O Hf O O O O O Hf O O O O Hf O Hf Hf Hf Hf O O O O O Hf O O O O O O O P O P P Lu O O O Lu O O Lu P O O Lu O", "tags": "111110010000110110011101010101100001001110000101001011000001110010111011222111211211211111222111121211121212111112122212112122121112111112111221111111111111111111111111", "positions_angstrom": [[6.37, 6.928, 9.629], [9.82, 0.288, 9.917], [1.78, 4.555, 10.673], [1.386, 3.695, 11.956], [5.73, 10.377, 11.814], [4.228, 0.771, 6.025], [3.615, 0.023, 8.379], [10.173, 6.289, 10.11], [8.544, 1.323, 6.141], [1.654, 8.799, 6.645], [7.317, 7.693, 6.122], [6.32, 3.353, 6.177], [7.827, 4.677, 10.81], [7.434, 3.472, 9.822], [10.498, 6.438, 8.566], [6.81, 5.924, 10.795], [9.325, 4.962, 10.298], [3.289, 8.769, 6.476], [4.272, 9.977, 6.994], [6.64, 8.401, 10.16], [4.684, 2.051, 12.868], [2.949, 8.786, 16.583], [1.027, 1.058, 5.856], [5.999, 3.054, 9.22], [3.034, 5.487, 8.042], [5.356, 2.069, 10.32], [7.544, 6.204, 6.765], [9.366, 7.514, 10.747], [8.376, 9.32, 8.005], [5.745, 1.532, 11.837], [8.093, 3.009, 13.162], [3.107, 3.1, 7.151], [0.102, 6.146, 6.986], [7.594, 2.522, 5.592], [7.888, 10.376, 5.725], [0.66, 1.219, 12.273], [9.104, 5.886, 6.458], [1.35, 9.315, 8.187], [0.525, 0.266, 11.004], [7.309, 0.308, 9.899], [1.035, 6.034, 11.0], [2.081, 4.222, 7.686], [1.308, 1.248, 7.462], [0.946, 4.78, 6.679], [2.177, 1.953, 5.078], [0.419, 9.301, 11.71], [8.712, 1.345, 7.785], [6.945, 9.698, 11.033], [7.343, 9.203, 6.725], [6.665, 4.953, 6.184], [7.312, 1.879, 12.28], [1.139, 9.95, 5.598], [3.862, 6.413, 13.511], [4.043, 5.494, 9.298], [8.544, 0.18, 8.909], [5.803, 9.532, 7.117], [6.145, 2.661, 7.655], [0.892, 7.412, 6.337], [7.179, 6.339, 8.343], [1.684, 2.754, 14.364], [1.452, 3.887, 9.211], [0.758, 2.63, 13.037], [2.012, 0.276, 8.573], [4.918, 3.121, 5.34], [3.308, 5.054, 10.678], [10.025, 1.533, 5.496], [1.832, 0.609, 10.122], [9.536, 8.515, 11.998], [5.155, 4.398, 9.065], [3.613, 2.255, 5.851], [4.77, 6.922, 9.372], [8.19, 9.381, 12.066], [1.918, 9.57, 23.073], [8.924, 7.898, 24.203], [0.185, 5.462, 22.595], [0.46, 6.082, 20.597], [8.974, 2.541, 22.027], [10.322, 2.555, 18.896], [8.934, 4.472, 23.101], [3.016, 4.29, 19.205], [5.742, 7.62, 20.362], [7.175, 6.653, 24.331], [0.836, 4.437, 18.217], [7.235, 1.088, 21.852], [5.422, 1.506, 23.778], [9.746, 2.712, 16.967], [0.526, 7.762, 18.513], [6.906, 5.954, 20.598], [9.056, 4.173, 19.409], [3.061, 3.25, 17.339], [3.665, 0.17, 23.61], [7.166, 0.17, 23.622], [5.422, 7.906, 24.197], [3.921, 8.288, 19.563], [3.671, 3.527, 21.458], [2.053, 8.639, 14.264], [8.314, 6.355, 18.207], [3.677, 9.092, 24.913], [5.452, 1.533, 20.168], [8.925, 1.502, 23.794], [7.647, 2.611, 16.453], [10.454, 9.398, 17.548], [2.276, 0.485, 19.899], [3.685, 5.465, 22.594], [3.499, 5.892, 20.642], [1.924, 1.506, 23.776], [7.097, 2.39, 18.482], [1.913, 6.999, 22.397], [7.082, 4.538, 19.081], [3.32, 0.962, 21.686], [8.986, 1.624, 20.09], [3.519, 0.618, 18.453], [1.862, 2.614, 22.118], [5.435, 4.479, 23.09], [7.475, 3.142, 14.602], [0.164, 0.168, 23.62], [5.415, 6.998, 22.391], [3.674, 6.651, 24.334], [2.519, 5.587, 15.32], [0.17, 9.088, 24.922], [0.982, 10.122, 15.977], [2.042, 7.41, 20.28], [7.164, 9.091, 24.922], [0.549, 0.536, 18.591], [1.934, 4.476, 23.092], [0.175, 6.647, 24.34], [7.16, 3.55, 21.391], [7.19, 5.462, 22.593], [0.15, 3.61, 21.555], [5.556, 2.061, 16.265], [8.143, 6.503, 14.734], [5.424, 9.571, 23.061], [4.911, 1.99, 18.12], [2.711, 6.179, 18.34], [3.98, 7.482, 17.687], [7.215, 0.597, 19.854], [5.441, 2.558, 21.956], [1.921, 7.902, 24.202], [1.813, 2.584, 19.84], [7.052, 4.473, 17.049], [0.322, 1.153, 21.845], [8.927, 6.995, 22.395], [8.918, 9.566, 23.076], [10.086, 5.9, 18.835], [7.884, 4.386, 12.368], [4.624, 4.307, 14.747], [1.605, 9.256, 20.46], [6.179, 0.025, 18.003], [0.119, 5.914, 14.841], [9.71, 2.906, 13.382], [9.927, 7.689, 13.374], [2.333, 9.614, 15.419], [6.78, 8.713, 16.398], [7.268, 9.976, 17.044], [4.022, 5.666, 14.838], [1.323, 3.914, 16.178], [6.842, 9.177, 20.353], [9.745, 8.033, 15.929], [3.226, 0.249, 15.025], [1.759, 6.763, 13.536], [7.802, 0.527, 16.081], [4.781, 6.527, 15.908], [6.986, 6.549, 16.541], [9.544, 7.023, 14.811], [4.97, 3.924, 19.019], [8.488, 9.739, 18.043], [4.037, 2.225, 14.764], [5.732, 6.823, 18.418]]}, "structure_after_r2SCAN": {"cell_angstrom": [10.5, 10.5, 30.0], "elements": "Si O Si O O O O Si Si Si O Si Si O O O O O Si O O O Si Si O O Si O O Si Si O Si O O O O O Si O O Si O O O O O Si Si O O O O Si Si O O O O O O Si Si O O O O Si O Si O O O Hf Hf O Hf Hf O Hf Hf O O O O O O O O O Hf Hf Hf O O O O O O O Hf Hf Hf Hf O O O O Hf O O O Hf O O Hf O O O O O Hf O O O O O Hf O O O O Hf O Hf Hf Hf Hf O O O O O Hf O O O O O O O P O P P Lu O O O Lu O O Lu P O O Lu O", "tags": "111110010000110110011101010101100001001110000101001011000001110010111011222111211211211111222111121211121212111112122212112122121112111112111221111111111111111111111111", "positions_angstrom": [[6.315, 6.926, 9.601], [9.781, 0.256, 9.944], [1.632, 4.502, 10.661], [1.077, 3.576, 11.844], [5.517, 10.305, 11.648], [4.228, 0.771, 6.025], [3.615, 0.023, 8.379], [10.049, 6.257, 10.074], [8.544, 1.323, 6.141], [1.654, 8.799, 6.645], [7.317, 7.693, 6.122], [6.32, 3.353, 6.177], [7.694, 4.646, 10.849], [7.292, 3.396, 9.924], [10.498, 6.438, 8.566], [6.741, 5.941, 10.784], [9.176, 4.944, 10.281], [3.289, 8.769, 6.476], [4.272, 9.977, 6.994], [6.569, 8.431, 10.025], [4.027, 1.733, 12.633], [2.677, 8.498, 16.436], [1.027, 1.058, 5.856], [5.895, 3.007, 9.226], [3.034, 5.487, 8.042], [5.108, 2.006, 10.212], [7.544, 6.204, 6.765], [9.21, 7.519, 10.588], [8.376, 9.32, 8.005], [5.297, 1.435, 11.758], [7.739, 2.95, 13.139], [3.107, 3.1, 7.151], [0.102, 6.146, 6.986], [7.594, 2.522, 5.592], [7.888, 10.376, 5.725], [0.657, 1.059, 12.329], [9.104, 5.886, 6.458], [1.35, 9.315, 8.187], [0.49, 0.159, 11.027], [7.243, 0.364, 9.822], [0.881, 5.983, 11.004], [2.081, 4.222, 7.686], [1.308, 1.248, 7.462], [0.946, 4.78, 6.679], [2.177, 1.953, 5.078], [0.299, 9.165, 11.675], [8.712, 1.345, 7.785], [6.798, 9.736, 10.907], [7.343, 9.203, 6.725], [6.665, 4.953, 6.184], [6.732, 1.951, 12.362], [1.139, 9.95, 5.598], [3.424, 6.462, 13.314], [3.972, 5.459, 9.351], [8.544, 0.18, 8.909], [5.803, 9.532, 7.117], [6.145, 2.661, 7.655], [0.892, 7.412, 6.337], [7.179, 6.339, 8.343], [1.144, 2.81, 14.326], [1.384, 3.86, 9.168], [0.403, 2.53, 12.93], [2.012, 0.276, 8.573], [4.918, 3.121, 5.34], [3.174, 4.97, 10.684], [10.025, 1.533, 5.496], [1.788, 0.526, 10.135], [9.326, 8.487, 11.872], [5.091, 4.378, 9.082], [3.613, 2.255, 5.851], [4.703, 6.883, 9.42], [8.036, 9.426, 11.945], [0.855, 9.244, 22.997], [7.861, 7.573, 24.128], [-0.878, 5.136, 22.519], [-0.597, 5.893, 20.533], [7.913, 2.224, 21.973], [9.352, 2.249, 18.916], [7.871, 4.147, 23.025], [2.052, 3.94, 19.172], [4.823, 7.301, 20.272], [6.112, 6.328, 24.256], [-0.079, 4.144, 18.163], [6.173, 0.755, 21.761], [4.359, 1.181, 23.702], [8.712, 2.247, 17.1], [-0.049, 7.496, 18.486], [5.939, 5.63, 20.536], [8.049, 4.051, 19.306], [2.256, 2.851, 17.259], [2.602, -0.155, 23.535], [6.103, -0.155, 23.546], [4.359, 7.581, 24.121], [3.02, 7.719, 19.38], [2.625, 3.23, 21.401], [1.416, 8.628, 14.34], [8.062, 6.77, 17.715], [2.614, 8.767, 24.838], [4.427, 1.216, 20.028], [7.862, 1.177, 23.718], [6.801, 2.414, 16.403], [9.548, 9.0, 17.543], [1.367, 0.213, 19.758], [2.622, 5.14, 22.518], [2.343, 5.514, 20.502], [0.861, 1.181, 23.7], [6.089, 2.13, 18.398], [0.85, 6.674, 22.321], [6.008, 4.13, 19.096], [2.35, 0.718, 21.642], [7.929, 1.401, 20.035], [2.596, 0.271, 18.328], [0.804, 2.298, 22.051], [4.372, 4.153, 23.015], [7.355, 3.118, 14.652], [-0.899, -0.157, 23.545], [4.352, 6.673, 22.315], [2.611, 6.326, 24.258], [2.091, 5.424, 14.986], [-0.893, 8.763, 24.846], [0.528, 9.716, 16.411], [1.064, 7.171, 20.245], [6.101, 8.766, 24.846], [-0.438, 0.169, 18.688], [0.871, 4.151, 23.016], [-0.888, 6.322, 24.264], [6.083, 3.23, 21.276], [6.127, 5.137, 22.517], [-0.904, 3.31, 21.416], [4.738, 2.05, 16.116], [7.677, 6.414, 14.622], [4.361, 9.246, 22.986], [3.946, 1.676, 17.93], [2.034, 5.503, 17.77], [3.291, 6.968, 17.504], [6.217, 0.317, 19.717], [4.358, 2.18, 21.854], [0.858, 7.576, 24.126], [0.864, 2.268, 19.784], [6.427, 4.333, 17.114], [-0.771, 0.877, 21.8], [7.864, 6.67, 22.32], [7.855, 9.24, 23.0], [9.157, 5.606, 18.747], [7.687, 4.393, 12.416], [4.098, 4.15, 14.208], [0.922, 9.008, 20.544], [5.201, -0.206, 17.826], [-0.318, 6.04, 14.928], [9.308, 2.561, 12.998], [9.48, 7.533, 13.2], [1.794, 9.433, 15.594], [5.968, 8.465, 16.316], [6.361, 9.784, 16.912], [3.599, 5.52, 14.492], [0.919, 4.042, 16.203], [5.856, 8.881, 20.223], [9.084, 8.252, 15.603], [2.517, 0.2, 15.22], [1.297, 6.804, 13.465], [6.797, 0.336, 15.91], [4.314, 6.168, 15.705], [6.464, 6.368, 16.43], [9.029, 7.04, 14.701], [3.989, 3.574, 18.985], [7.55, 9.678, 17.964], [3.363, 2.077, 14.525], [5.055, 6.463, 18.326]]}, "run_times": ["melt and quench of 2 cells with the learned potential PET-MAD, 64 runs (168 atoms): 2,691 to 5,800 s each on 4 vCPUs (AMD EPYC, Intel Xeon).", "r²SCAN relaxation, 128 runs (168 atoms): 142 to 1,393 s each on 16 vCPUs (AMD EPYC, Intel Xeon).", "HSE06 single point, 4 runs (168 atoms): 432 to 876 s each on 16 vCPUs (AMD EPYC, Intel Xeon)."]}